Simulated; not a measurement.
{"film": "amorphous In–Ga–Zn oxide (In:Ga:Zn = 1:2:1)", "defect": "one N in place of an O", "series": "N atoms in place of O in amorphous In–Ga–Zn oxide (In:Ga:Zn = 1:2:1), from site to site", "method": "Plane-wave PAW DFT in our DFT code, at the one k-point (¼, ¼, ¼) and at the film's own fixed lattice. r²SCAN found the structures, with the middle of a smooth cutoff at 330 eV in the searches and then at 540 eV. HSE06, DD-PBE0 and HISS are single points at those structures, at 510 eV. DD-PBE0 has 1/ε∞ = 0.287 of exact exchange, by the film's calculated ε∞, and HISS is a double range-separated hybrid. An even number of electrons was relaxed without spin, and then tested for a lower magnetic state in r²SCAN, but not in the hybrids. \"HSE06, relaxed\" is no single point, but has each structure converged again in HSE06. At each charge DFT relaxed starting structures about the site. Where a first round of those gave a form of the wanted sort, with an even number of electrons, a learned potential proposed more. The lowest form of that sort was taken, which needn't be the lowest in the cell. Where hops were searched, it then settled, step by step, into any lower minimum that it reaches with its charge kept, either over less than 0.2 eV or, if that minimum is no hop away, by a way no higher than its lowest hop. The film wasn't annealed about it. At −1 it's the ion N³⁻ at the chosen O's site, or within 2.5 Å of it. At 0 that N has one hole, and at +1 it's bonded to a neighbouring O, wherever the two then lie. A lone N with two holes, or one that is bonded to several O, wasn't searched. A single hole counts as trapped if two atoms have at least 0.45 of its spin in r²SCAN, by Hirshfeld's moments. r²SCAN tends to spread a hole, and to distort the film too little about it. It may find none where a hybrid would, and the hybrids' single points may bind one too weakly. That, or a missed form, would make the correlation energy U too low. A formation energy has the Fermi level at the same method's conduction edge, counts N from ½N₂ and O from ½O₂ at rest, and has Kumagai and Oba's correction for a charge's images. A level (q/q′) is the Fermi level at which those charges' lowest forms tie. Unless they say otherwise, levels are counted from the same method's conduction edge in the perfect cell, with its atoms at rest, so a positive one is in the band. The valence edge is that cell's highest filled level, and a level under it means that the holes would rather be in the band. Two charges' forms may lie at different places, and what is calculated from both then includes the energy of that move. The edges are from a 2×2×2 mesh through Γ. Electrons that spread over more than a quarter of the atoms are the band's, and give no value. Atoms' charges and spins, lengths and harmonic wavenumbers are r²SCAN's, the last with all but the defect's own atoms held. A free energy adds the ideal gases, those atoms' modes and an O₂'s spin states, less the chosen O's three modes for each O of the film that those atoms include or replace, and no other change in the film's vibrations or edges. To see whether the glass itself had relaxed, each of r²SCAN's forms was undone and relaxed, which can miss a gain. A form one hop away wasn't, and may include one. It's the end of a hop that was recorded, and others may end lower. In, Ga and Zn count as bonded to O, F or N within 2.65, 2.35 and 2.5 Å, and to Cl within 0.35 more. Two anions are bonded within 2.1 Å, or 2.3 with Cl. A metal's count of O leaves out an added O₂. Its bond to O is broken or made if it passes that length by 0.15 Å on both sides. Coordinates are in Å from the middle of the defect's anions, or from the O that has most of a lone hole, as are a form's distances to the chosen site and to other forms. The film's change leaves out any atom that is added or taken out, with its bonds.", "film's_making": "The film is modelled by 8 cubic, periodic and stoichiometric cells of 171 atoms, with no surface and no hydrogen of their own. A learned potential cooled each from a melt, at 10 K/ps from 1,900 to 700 K, at no pressure. r²SCAN relaxed the cells to zero pressure, though a cube keeps a shear stress of about 1 GPa, and aged them: it put a vacancy (neutral, and +2) or a proton at each O, or a hydride beside each metal atom, relaxed, undid that and relaxed again, and kept any form that was over 0.04 eV lower with no O–O or metal–metal bond. A wider search can still find lower ones. A sputtered or ALD film isn't made so, and its structure may differ.", "known_errors": "At 30 sites of ten such defects in three compositions, r²SCAN's search was repeated with up to twice the starts and other random shakes. Of their 55 forms, 51 kept their energy within 0.05 eV. The other four differed by 0.3 to 0.5 eV (20 to 35% of r²SCAN's mean gap), two each way, so a search can miss a lower form. In cells four times as large, relaxed again in r²SCAN at the lower cutoff and with no new search, 55 formation energies moved by 0.13 eV, and 39 levels by 0.12 (root mean squares; both about 9% of that gap). Those of charged added O, of two holes and of two trapped electrons moved by up to 0.5. At the same structures, 16 r²SCAN levels differed in VASP by 0.04 eV, and 47 formation energies by 0.08 (root mean squares; 3 and 6% of that gap). From each method's conduction edge, 27 two-electron levels of added O, and of N, F or Cl in an O's place, lay on average 0.60 eV higher in r²SCAN than in the RPA with G₀W₀'s edge, and 0.42 higher in HSE06 (20 and 14% of G₀W₀'s gap). DD-PBE0's and HISS's differed from the RPA's by 2 and 4% of it (root mean squares).", "lab_check": "No energy or level of this defect in an amorphous film was compared with a measurement, so those and their trends with composition are unchecked. In crystals, the enthalpies of making Zn₃N₂, GaN and InN from their metals' oxides and N₂, with O₂ given off, were compared with measured ones, at 298 K and with r²SCAN's harmonic modes. HSE06's were 8% too low (0.39 eV for each N; a root mean square), which misses our bar of 0.2 eV, DD-PBE0's 8%, r²SCAN's 6% and HISS's 3%. HSE06's changes between metals were off by 22% of the measured changes, within our bar of 50%. In crystalline ZnO, the (0/−1) level's depth under the conduction edge was compared with a measured optical threshold. HSE06's was 45% too shallow (0.95 eV), which misses our bar of 0.3 eV, r²SCAN's 72%, DD-PBE0's 30% and HISS's 27%, though a threshold can overstate a level's depth. There HSE06 puts most of the neutral form's hole on N, as is observed. The level's change between oxides is unchecked. HSE06's gap of amorphous InGaZnO₄ is 21% under measured ones, and DD-PBE0's and HISS's are 8 to 9% over.", "cell": {"atoms": "In18 Ga36 Zn18 O99", "side_Å": 12.93, "film's_density_g/cm³": 5.66}, "site": "cell 8, site 91 (InZn2), an O that was chosen at random, apart from its cell's others", "that_O_in_the_perfect_film": {"its_metals_(and_how_many_O_each_has)": "Zn at 1.87 Å (4 O), Zn at 1.91 Å (4 O), In at 1.99 Å (5 O)", "Bader_charge_e": -1.25, "electron's_potential_energy_over_the_mean_at_O_eV": 0.3, "atoms_within_3.5_Å_of_it_xyz": "O 0.00 0.00 0.00; Zn -1.47 -0.33 -1.11; Zn -0.53 1.35 1.24; In 1.61 -1.18 0.04; O -2.53 1.24 -0.55; O -0.12 0.33 2.95; O 0.07 2.99 0.36; O 1.31 -1.61 -2.20; O 1.80 1.59 -2.05; Ga 1.32 2.95 -0.97; O 2.23 -1.62 2.04; O -0.65 -2.72 2.04; O 3.35 -0.40 -0.85; O -1.37 -0.07 -3.21"}, "cell's_gap_eV": {"r²SCAN": 1.71, "HSE06": 2.87, "DD-PBE0": 3.94, "HISS": 3.82, "HSE06, relaxed": 2.92}, "calculated_static_permittivity_in_the_correction": 12.2, "charges": [{"charge": "+1", "starting_structures": "33", "it_is": "N bonded to an O", "bonds": ["O–N at 1.521 Å"], "its_anions": [{"atom": "O", "its_metals_(and_how_many_O_each_has)": "Ga at 2.10 Å (5 O), In at 2.24 Å (6 O), In at 2.46 Å (5 O)", "Bader_charge_e": -0.91}, {"atom": "N", "its_metals_(and_how_many_O_each_has)": "Zn at 1.93 Å (3 O), Zn at 2.03 Å (3 O), In at 2.15 Å (4 O)", "Bader_charge_e": -0.83}], "from_the_chosen_site_Å": 1.72, "film's_change": {"furthest_move": "Zn by 2.06 Å", "move_over_0.5_Å": "2 Zn and 2 O", "bonds_broken": "1 Ga–O and 3 Zn–O", "bonds_made": "3 Zn–O"}, "atoms_within_3.5_Å_xyz": "O 0.03 0.06 0.76; N -0.03 -0.06 -0.76; Zn -0.88 1.61 -1.23; Zn -1.44 -1.47 -1.12; Ga -1.91 0.14 1.57; In 1.71 -1.01 -1.59; In 0.69 -1.84 1.73; O -2.13 1.77 0.55; O -0.65 -2.75 0.26; O 2.35 -1.67 0.37; O -2.89 -0.69 0.17; In 1.34 1.41 2.34; O -1.23 -1.36 2.60", "its_own_atoms'_wavenumbers_cm⁻¹": [744, 662, 494, 424, 359, 300], "highest_filled_Kohn–Sham_level,_where_it's_over_the_valence_edge_and_lies_at_the_defect,_from_the_conduction_edge_eV": {"HSE06": -2.69, "DD-PBE0": -3.74, "HISS": -3.6, "HSE06, relaxed": -2.62}, "formation_energy_eV": {"r²SCAN": 5.1, "HSE06": 5.28, "DD-PBE0": 5.77, "HISS": 5.88, "HSE06, relaxed": 5.29}, "of_which_the_images'_correction_in_r²SCAN_eV": 0.11, "to_add_for_a_free_energy_eV": {"against": "1 bar of N₂ and 0.2 bar of O₂"}}, {"charge": "0", "starting_structures": "7, of which 1 shared their charge with a band, or had no bond to hold it", "its_anions": [{"atom": "N", "its_metals_(and_how_many_O_each_has)": "Zn at 1.90 Å (3 O), Zn at 1.93 Å (3 O), In at 2.05 Å (4 O)", "Bader_charge_e": -1.07, "spin": 0.81}], "atoms_with_at_least_0.1_of_the_hole's_spin": [{"atom": "N", "its_metals_(and_how_many_O_each_has)": "Zn at 1.90 Å (3 O), Zn at 1.93 Å (3 O), In at 2.05 Å (4 O)", "Bader_charge_e": -1.07, "spin": 0.81, "is_the_defect's_own_atom": true}], "from_the_chosen_site_Å": 0.4, "film's_change": {"furthest_move": "Zn by 2.03 Å", "move_over_0.5_Å": "2 Zn and 1 O", "bonds_broken": "1 Ga–O and 3 Zn–O", "bonds_made": "3 Zn–O"}, "atoms_within_3.5_Å_xyz": "N 0.00 0.00 0.00; Zn -0.76 1.71 0.32; Zn -1.39 -1.31 0.24; In 1.83 -0.88 -0.26; O 0.06 0.49 2.68; O -0.57 -2.51 1.66; O -2.44 1.77 -0.68; O -2.76 -0.48 1.62; O 1.53 -1.37 -2.51; O 2.39 -1.41 1.77; O 0.23 3.32 -0.04; O -2.42 -1.96 -1.19; O -2.07 2.00 1.98", "formation_energy_eV": {"r²SCAN": 4.22, "HSE06": 4.26, "DD-PBE0": 4.25, "HISS": 4.23}}, {"charge": "−1", "starting_structures": "20", "it_is": "a nitride ion", "its_anions": [{"atom": "N", "its_metals_(and_how_many_O_each_has)": "Ga at 1.95 Å (3 O), Zn at 1.95 Å (3 O), Zn at 1.96 Å (3 O), In at 2.06 Å (4 O)", "Bader_charge_e": -1.52}], "from_the_chosen_site_Å": 0.5, "film's_change": {"furthest_move": "Ga by 0.97 Å", "move_over_0.5_Å": "1 Ga and 1 O", "bonds_broken": "1 Ga–O"}, "atoms_within_3.5_Å_xyz": "N 0.00 0.00 0.00; Ga 0.90 1.66 -0.50; Zn -0.87 0.93 1.48; Zn -1.58 -0.59 -0.99; In 1.36 -1.53 0.21; O -0.27 2.59 0.58; O 1.83 1.07 -2.03; O -2.87 0.82 -0.40; O 1.02 -2.02 -2.11; O -0.45 -0.09 3.16; O 3.17 -0.87 -0.74", "its_own_atoms'_wavenumbers_cm⁻¹": [684, 570, 487], "highest_filled_Kohn–Sham_level,_where_it's_over_the_valence_edge_and_lies_at_the_defect,_from_the_conduction_edge_eV": {"r²SCAN": -1.37, "HSE06": -2.44, "DD-PBE0": -3.48, "HISS": -3.28, "HSE06, relaxed": -2.5}, "formation_energy_eV": {"r²SCAN": 3.72, "HSE06": 3.5, "DD-PBE0": 3.1, "HISS": 3.37, "HSE06, relaxed": 3.47}, "of_which_the_images'_correction_in_r²SCAN_eV": 0.09, "to_add_for_a_free_energy_eV": {"against": "1 bar of N₂ and 0.2 bar of O₂", "100 °C": -0.04}}], "between_the_charges'_forms_in_r²SCAN_Å": {"+1 and 0": 1.4, "+1 and −1": 1.9, "0 and −1": 0.9}, "levels_from_the_conduction_edge_eV": {"(+1/−1)": {"r²SCAN": -0.69, "HSE06": -0.89, "DD-PBE0": -1.34, "HISS": -1.25, "HSE06, relaxed": -0.91}, "(+1/0)": {"r²SCAN": -0.88, "HSE06": -1.01, "DD-PBE0": -1.53, "HISS": -1.66}, "(0/−1)": {"r²SCAN": -0.5, "HSE06": -0.76, "DD-PBE0": -1.15, "HISS": -0.85}}, "those_levels_over_the_valence_edge_eV": {"(+1/−1)": {"r²SCAN": 1.02, "HSE06": 1.98, "DD-PBE0": 2.6, "HISS": 2.57, "HSE06, relaxed": 2.01}, "(+1/0)": {"r²SCAN": 0.83, "HSE06": 1.85, "DD-PBE0": 2.41, "HISS": 2.16}, "(0/−1)": {"r²SCAN": 1.21, "HSE06": 2.1, "DD-PBE0": 2.79, "HISS": 2.97}}, "correlation_energy_U,_the_second_electron's_level_less_the_first's_eV": {"r²SCAN": 0.38, "HSE06": 0.25, "DD-PBE0": 0.38, "HISS": 0.81}, "stablest_of_these_charges_at_the_conduction_edge,_before_any_hop": {"r²SCAN": "−1", "HSE06": "−1", "DD-PBE0": "−1", "HISS": "−1", "HSE06, relaxed": "−1"}, "those_methods_agree_on_it": true, "formation_energy_of_this_site's_bare_vacancy,_before_any_settling_elsewhere,_by_charge_eV": {"+2": {"r²SCAN": 3.92, "HSE06": 4.21, "DD-PBE0": 5.15, "HISS": 5.19, "HSE06, relaxed": 4.25}, "0": {"r²SCAN": 3.28, "HSE06": 3.07, "DD-PBE0": 3.13, "HISS": 3.42, "HSE06, relaxed": 3.07}}, "energy_of_filling_it_from_½N₂,_with_electrons_at_the_conduction_edge_eV": {"from charge 0 to −1": {"r²SCAN": 0.43, "HSE06": 0.43, "DD-PBE0": -0.03, "HISS": -0.05, "HSE06, relaxed": 0.4}, "from charge +2 to −1": {"r²SCAN": -0.2, "HSE06": -0.71, "DD-PBE0": -2.05, "HISS": -1.81, "HSE06, relaxed": -0.79}}, "notes": ["At charge +1, the film doesn't go back once the defect is undone, but in r²SCAN stays 0.14 eV over where it began.", "At charge 0, relaxing in HSE06 led to another structure, with a move of 0.6 Å, so that has no value.", "At charge 0, the film doesn't go back once the defect is undone, but in r²SCAN stays 0.10 eV over where it began."], "note_on_the_runs": "A run of rough relaxations has up to four, with the time of all and the steps of the longest.", "run_times": ["rough r²SCAN relaxations of a search, in our DFT code, 37 runs (171 atoms): 68 to 2,524 s each on 4 vCPUs (AMD EPYC, Intel Xeon).", "relaxations with a learned potential, and not DFT, 2 runs (171 atoms): 4 to 6 s each on one shared H100.", "r²SCAN relaxation and single point, in our DFT code, 6 runs (171 atoms): 167 to 534 s each on 8 vCPUs (AMD EPYC, Intel Xeon).", "single points in HSE06, DD-PBE0, HISS, with the search for lower states, in our DFT code, 3 runs (171 atoms): 42 to 87 s each on one H100.", "HSE06 relaxation and single point, in our DFT code, 3 runs (171 atoms): 28 to 64 s each on one H100.", "r²SCAN force constants by finite differences, in our DFT code, 3 runs (171 atoms): 165 to 311 s each on 8 vCPUs (AMD EPYC).", "the molecule N₂ in each method, with its modes, in our DFT code (2 atoms): 206 s on 8 vCPUs (AMD EPYC).", "the molecule O₂ in each method, in our DFT code (2 atoms): 88 s on one H200.", "rough r²SCAN relaxations of a search, in our DFT code (171 atoms): 32 s on 8 vCPUs (AMD EPYC).", "single points in HSE06, DD-PBE0, HISS, with the search for lower states, in our DFT code (171 atoms): 49 s on one H200.", "HSE06 relaxation and single point, in our DFT code (171 atoms): 24 s on one H200.", "single points in r²SCAN, HSE06, DD-PBE0, HISS, with the search for lower states, in our DFT code (171 atoms): 123 s on one H200.", "single points in HSE06, with the search for lower states, in our DFT code (171 atoms): 39 s on one H200."]}